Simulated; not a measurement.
{"formula": "Na2MnSi2O6", "space_group": "Pnnm", "property": "effective masses", "method": {"name": "r²SCAN+U without spin–orbit coupling or phonons, as the bare bands' conductivity masses, averaged over each edge's carriers at 300 K", "program": "The DFT code and BoltzTraP2 26.3.1"}, "notes": ["A carrier's mass is the harmonic mean over directions.", "The distance to the next band is the least at one k-point, among the states within 0.1 eV of the edge.", "The moments are held in their order, which a real crystal may have lost at 300 K. Another order, even of nearly the same energy, can halve or double a heavy mass.", "Values are capped at 50 mₑ. A heavier mass is only rough, and the interpolation's noise can make it far too light.", "These masses can depend strongly on the U, and with the same U two codes differed by a quarter in one of our tests. Real carriers in such a crystal may hop as small polarons, which are left out.", "Coordinates of k are in the reciprocal axes of the conventional cell.", "The remaining notes are on the crystal's structure and ground state.", "In our tests on oxides of divalent Mn or Ni, the gap in r²SCAN with a U was mostly too narrow, by up to 1.8 eV.", "r²SCAN+U can choose the wrong magnetic order, or give one to a crystal that really has none."], "caution": "Some of these results are doubtful; see the notes after them.", "values": {"electron_mass_mₑ": 0.46, "electron_masses_by_direction_mₑ": {"along b": 0.46, "along a": 0.46, "along c": 0.47}, "electron_density_of_states_mass_mₑ": 0.46, "effective_density_of_conduction_states_at_300_K_per_cm3": 7.8e+18, "conduction_bottom_at": "Γ", "distance_to_the_next_conduction_band_of_its_spin_eV": 1.2, "hole_mass_mₑ": 17, "hole_masses_by_direction_mₑ": {"along a": 10, "along c": 14, "along b": "over 50"}, "hole_density_of_states_mass_mₑ": 8.7, "effective_density_of_valence_states_at_300_K_per_cm3": 6.5e+20, "valence_top_at": "zone-boundary point k = (0, 0.5, 0)", "distance_to_the_next_valence_band_of_its_spin_eV": 0.25}, "structure": {"cell": {"a": 7.364, "b": 10.315, "c": 10.298}, "sites": [["Na", "2a", 0, 0, 0], ["Na", "2c", 0, 0.5, 0], ["Na", "8h", 0.0217, 0.2376, 0.2647], ["Mn", "2b", 0, 0, 0.5], ["Mn", "4g", 0.2336, 0.7356, 0], ["Si", "4g", 0.2471, 0.218, 0], ["Si", "8h", 0.2197, 0.5044, 0.2722], ["O", "4f", 0, 0.5, 0.2562], ["O", "4g", 0.0577, 0.2949, 0], ["O", "4g", 0.4423, 0.2872, 0], ["O", "8h", 0.2047, 0.0578, 0.3641], ["O", "8h", 0.2131, 0.8692, 0.1663], ["O", "8h", 0.232, 0.1214, 0.126]], "relaxed_in": "r²SCAN+U (U = 1.7 eV on Mn)", "starting_structure": "a calculated one from the Materials Project"}, "ground_state": {"method": "r²SCAN+U", "program": "dft", "energy_above_hull_meV_per_atom": 14, "magnetic_order": "antiferromagnetic"}, "notes_on_the_results": {"notes": ["The valence band comes within 0.02 eV of its top at Γ too.", "Holes, whose edge lies at the zone-boundary point k = (0, 0.5, 0): 10.0 mₑ along a, 13.5 along c and 9400 along b, with a harmonic mean of 17.2. Their band comes within 0.02 eV of that edge at Γ, where the gap counts as direct. Their density-of-states mass, with all bands and valleys, is 8.73 mₑ. At the edge's own wavevector, the next band of its spin lies 0.39 eV lower. Among the states within 0.1 eV of the edge, that vertical distance falls to about 0.25 eV."], "on_the_method": {"known_error": "We have no test on magnets or on bands as narrow as its holes', whose masses depend strongly on the functional and the U, and whose real carriers often hop as small polarons."}}, "run_times": {"this_property": ["r²SCAN+U single point with band energies, 7 runs (66 atoms, 54 k-points, spin-polarised): from 28 s (bands at 1 k-point) to 15 min (bands at 320 k-points) on 16 vCPUs, summing to 40 min.", "BoltzTraP2, band interpolation and Boltzmann transport (66 atoms, 6 bands, 282 irreducible k-points): 5 s on 4 vCPUs (Intel Xeon).", "Together these used 11 vCPU-hours."]}}